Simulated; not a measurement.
{"formula": "Ba2MgP2", "space_group": "Ibam", "property": "refractive index and optical absorption", "method": {"name": "r²SCAN+rVV10 by independent particles, moved to HSE06's gap, without excitons, local fields, phonons or spin–orbit coupling", "program": "dft", "known_error": "In our tests on 54 crystals with direct gaps over 1.2 eV, it missed the refractive index measured below the gap by 3% on average, while Abbe numbers were about a quarter too high, and absorption near the edge was often only half the measured."}, "notes": ["The onsets share the error of HSE06's gap. In our tests on 150 semiconductors to which it gave 1 to 4 eV, HSE06 missed the measured gap by 0.3 eV on average, and was up to about 1 eV too narrow in ionic ones.", "Coordinates of k are in the reciprocal axes of the conventional cell."], "caution": "Some of these results are doubtful; see the notes after them.", "values": {"refractive_index_at_long_wavelengths": 2.76, "electronic_permittivity": 7.59, "refractive_index_at_589_nm": 3.16, "refractive_index_at_589_nm_by_polarisation": {"along a": 3.07, "along b": 3.2, "along c": 3.22}, "birefringence_at_long_wavelengths": 0.14, "birefringence_at_589_nm": 0.146, "abbe_number": null, "onset_of_direct_absorption_at_1_per_μm_eV": 1.32, "onset_above_band_gap_eV": 0.06, "onset_of_direct_absorption_at_10_per_μm_eV": 2.42, "direct_absorption_at_589_nm_per_μm": 4.7, "efficiency_of_an_ideal_solar_cell_0.5_μm_thick_by_direct_absorption_percent": 29.4}, "structure": {"cell": {"a": 7.023, "b": 13.08, "c": 6.462}, "sites": [["Ba", "8j", 0.1725, 0.3564, 0], ["Mg", "4a", 0, 0, 0.25], ["P", "8j", 0.2095, 0.1078, 0]], "relaxed_in": "r²SCAN+rVV10", "starting_structure": "a calculated one from the Alexandria database"}, "ground_state": {"method": "r²SCAN+rVV10", "program": "dft", "energy_above_hull_meV_per_atom": 0, "magnetic_order": "none"}, "notes_on_the_results": {"notes": ["Every transition is moved up by 0.39 eV, which makes the least direct gap 1.26 eV, as in HSE06. That is also its band gap.", "The transition across r²SCAN+rVV10's least direct gap, at the zone-boundary point k = (0, 1, 0), is allowed: its Kane energy 2|p|²/m is 1.1 eV, as a mean over polarisations (0.00 along a, 0.00 along b and 3.3 along c).", "Some polarisation reaches 1 per μm at 1.27 eV, and at 1.82 eV all of them do, a spread of 0.56 eV. By axis, it is first reached at 1.82 eV along a, 1.80 eV along b and 1.27 eV along c.", "Up to 8 eV, the mean ε₂, smoothed, has peaks of 9.5 at 3.7 eV and 10 at 5.2 eV.", "Light of 589 nm lies above the direct gap, so the index there is the real part of a complex one, which we haven't tested and which can change fast with the wavelength. The mean index rises by 0.3177 from 656 to 486 nm, for an Abbe number of 6.8, which doesn't count, since the crystal absorbs at or near those wavelengths.", "Sunlight (AM1.5G) offers 37.1 mA/cm² above the band gap of 1.26 eV, of which a film 500 nm thick on a mirror, with no reflection at its front, absorbs 33.1. With only the radiative loss of a perfect absorber with that gap, a film's efficiency would be 29.4%.", "The remaining notes are on the crystal's structure and ground state.", "At its size, the gap in r²SCAN+rVV10 is typically 20 to 40% too narrow, by our tests, and can be under half the real one."]}, "run_times": {"this_property": ["HSE06 single point (10 atoms, 48 k-points): 91 s on 16 vCPUs (Intel Xeon).", "r²SCAN+rVV10 single point with independent-particle optics, 2 runs (10 atoms, 135 k-points): 32 s (1 k-point for the optics, 37 empty bands) and 6.6 min (73 empty bands) on 4 vCPUs (AMD EPYC).", "Together these used 53 vCPU-minutes."]}}